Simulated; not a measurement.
{"formula": "NaCrHf2F11", "space_group": "P-1", "property": "effective masses", "method": {"name": "r²SCAN+U without spin–orbit coupling or phonons, as the bare bands' conductivity masses, averaged over each edge's carriers at 300 K", "program": "The DFT code and BoltzTraP2 26.3.1"}, "notes": ["A carrier's mass is the harmonic mean over directions.", "The distance to the next band is the least at one k-point, among the states within 0.1 eV of the edge.", "A density-of-states mass is that of one band with both spins which would hold as many carriers.", "The moments are held in their order, which a real crystal may have lost at 300 K. Another order, even of nearly the same energy, can halve or double a heavy mass.", "Values are capped at 50 mₑ. A heavier mass is only rough, and the interpolation's noise can make it far too light.", "These masses can depend strongly on the U, and with the same U two codes differed by a quarter in one of our tests. Real carriers in such a crystal may hop as small polarons, which are left out.", "Coordinates of k are in the reciprocal axes of the conventional cell.", "The remaining notes are on the crystal's structure and ground state.", "In our tests on five chlorides and bromides, the gap in r²SCAN with a U was up to 1.5 eV too narrow. We have tested no fluoride, whose gap may be several eV too narrow.", "r²SCAN+U can choose the wrong magnetic order, or give one to a crystal that really has none."], "caution": "Some of these results are doubtful; see the notes after them.", "structure": {"cell": {"a": 5.518, "b": 5.833, "c": 7.686, "alpha": 111.09, "beta": 96.37, "gamma": 106.02}, "sites": [["Na", "1a", 0, 0, 0], ["Cr", "1g", 0, 0.5, 0.5], ["Hf", "2i", 0.4883, 0.2666, 0.7664], ["F", "1f", 0.5, 0, 0.5], ["F", "2i", 0.2047, 0.9375, 0.7237], ["F", "2i", 0.2561, 0.5163, 0.3396], ["F", "2i", 0.2151, 0.3785, 0.6533], ["F", "2i", 0.2361, 0.8123, 0.1118], ["F", "2i", 0.3532, 0.3378, 0.0238]], "relaxed_in": "r²SCAN+U (U = 1 eV on Cr)", "starting_structure": "a guess, made by putting other elements into another crystal's structure, and relaxing or resizing it with learned potentials"}, "values": {"electron_mass_mₑ": 50, "electron_masses_by_direction_mₑ": {"at 4° from a": 21, "at 6° from [01−1]": "over 50", "at 21° from [011]": "over 50"}, "electron_density_of_states_mass_mₑ": 16, "effective_density_of_conduction_states_at_300_K_per_cm3": 1.6e+21, "conduction_bottom_at": "zone-boundary point k = (0, 0.5, 0)", "distance_to_the_next_conduction_band_of_its_spin_eV": 0.7, "distance_to_the_conduction_bottom_of_the_other_spin_eV": 0.73, "hole_mass_mₑ": 21, "hole_masses_by_direction_mₑ": {"along [110]": 7.1, "at 21° from [1−10]": "over 50", "at 18° from [101]": "over 50"}, "hole_density_of_states_mass_mₑ": 14, "effective_density_of_valence_states_at_300_K_per_cm3": 1.3e+21, "valence_top_at": "Γ", "distance_to_the_next_valence_band_of_its_spin_eV": 0.94, "distance_to_the_valence_top_of_the_other_spin_eV": "over 3"}, "ground_state": {"method": "r²SCAN+U", "program": "dft", "energy_above_hull_meV_per_atom": 5, "magnetic_order": "ferromagnetic", "kind_of_order_is_decided_in_this_method": false}, "notes_on_the_results": {"notes": ["The conduction band comes within 0.02 eV of its bottom at Γ too.", "Electrons, whose edge lies at the zone-boundary point k = (0, 0.5, 0): 20.8 mₑ at 4° from a, 110 at 6° from [01−1] and 280 at 21° from [011], with a harmonic mean of 49.6. Their band comes within 0.02 eV of that edge at Γ, where the gap counts as direct. Their density-of-states mass, that of one band with both spins which would hold as many carriers as all their valleys do, is 15.7 mₑ. At the edge's own wavevector, the next band of its spin lies 0.98 eV higher. Among the states within 0.1 eV of the edge, that vertical distance falls to about 0.70 eV. The other spin's edge lies about 0.73 eV higher.", "Holes, whose edge lies at Γ: 7.06 mₑ along [110], 460 at 21° from [1−10] and 680 at 18° from [101], with a harmonic mean of 20.6. Their density-of-states mass, that of one band with both spins which would hold as many carriers as all their valleys do, is 14.2 mₑ. At the edge's own wavevector, the next band of its spin lies 1.08 eV lower. Among the states within 0.1 eV of the edge, that vertical distance falls to about 0.94 eV. The other spin's edge lies about 4.82 eV lower.", "The gap of these bands, 2.25 eV, is well under HSE06's, 4.28, but HSE06 can overstate the gaps of such compounds, so either may be the nearer.", "The remaining notes are on the crystal's structure and ground state.", "The lowest calculated mixture of competing phases rests on the fitted energy of Cr, with which that metal's compounds are usually off by 0.1 eV for each of its atoms, and seldom by over 0.3. Alloys and other metal-rich compounds of Cr are left out in r²SCAN+U, and one of them might lower the mixture.", "The magnetic order is undecided, since the lowest states are too close to rank with confidence."], "on_the_method": {"known_error": "We have no test on magnets or on bands as narrow as its electrons' and holes', whose masses depend strongly on the functional and the U, and whose real carriers often hop as small polarons."}}, "run_times": {"this_property": ["r²SCAN+U single point with band energies, 5 runs (15 atoms, 240 k-points, spin-polarised): from 33 s (bands at 40 k-points) to 2.3 min (bands at 320 k-points) on 16 vCPUs (Intel Xeon), summing to 5.7 min.", "BoltzTraP2, band interpolation and Boltzmann transport (15 atoms, 2 bands, 136 irreducible k-points): 3 s on 4 vCPUs (Intel Xeon).", "Together these used 91 vCPU-minutes."]}}